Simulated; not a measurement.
{"formula": "FrCeCdTe3", "space_group": "Cmcm", "property": "refractive index and optical absorption", "method": {"name": "r²SCAN+rVV10 by independent particles, moved to HSE06's gap, without excitons, local fields, phonons or spin–orbit coupling", "program": "dft", "known_error": "We have no test on magnets, and in our tests on 54 other crystals with direct gaps over 1.2 eV, it missed the refractive index measured below the gap by 3% on average."}, "notes": ["Spin–orbit coupling, which is left out, splits a partly filled f shell, and may change the gap and this spectrum markedly.", "The onsets share the error of HSE06's gap. We have no test on such magnets, and in our tests on 44 magnetic insulators of 3d metals HSE06 missed the measured gap by 0.7 eV on average.", "The remaining notes are on the crystal's structure and ground state.", "Nearly all the compounds of Fr from which the hull is built are copies of like elements' compounds, so a missing competing phase is likelier than usual.", "r²SCAN leaves the 4f electron of trivalent Ce at the Fermi level, which can make an insulator a metal. A partly filled 4f shell has several states in r²SCAN, and a calculation can end in one that is up to 0.1 eV per atom above the lowest.", "r²SCAN+rVV10 can choose the wrong magnetic order, or give one to a crystal that really has none."], "caution": "Some of these results are doubtful; see the notes after them.", "structure": {"cell": {"a": 4.634, "b": 16.964, "c": 12.109}, "sites": [["Fr", "4c", 0, 0.2542, 0.25], ["Ce", "4a", 0, 0, 0], ["Cd", "4c", 0, 0.5401, 0.25], ["Te", "4c", 0, 0.9377, 0.25], ["Te", "8f", 0, 0.3741, 0.5519]], "relaxed_in": "r²SCAN+rVV10", "starting_structure": "a guess, made by putting other elements into another crystal's structure, with its cell estimated from like compounds, by learned potentials and a fit to DFT's volumes"}, "values": {"refractive_index_at_long_wavelengths": 2.33, "electronic_permittivity": 5.45, "refractive_index_at_589_nm": 2.47, "refractive_index_at_589_nm_by_polarisation": {"along a": 2.5, "along b": 2.38, "along c": 2.52}, "birefringence_at_long_wavelengths": 0.109, "birefringence_at_589_nm": 0.141, "abbe_number": null, "onset_of_direct_absorption_at_1_per_μm_eV": 3.33, "onset_above_band_gap_eV": 0.89, "onset_of_direct_absorption_at_10_per_μm_eV": 3.79, "direct_absorption_at_589_nm_per_μm": 0, "efficiency_of_an_ideal_solar_cell_0.5_μm_thick_by_direct_absorption_percent": 2.9}, "ground_state": {"method": "r²SCAN+rVV10", "program": "dft", "energy_above_hull_meV_per_atom": 0, "magnetic_order": "antiferromagnetic"}, "notes_on_the_results": {"notes": ["Every transition is moved up by 1.37 eV, which makes the least direct gap 2.44 eV, as in HSE06. That is also its band gap.", "The transition across r²SCAN+rVV10's least direct gap is forbidden or nearly so: its Kane energy 2|p|²/m is under 0.01 eV. The first transition at that point whose mean Kane energy is 1 eV or more lies 1.88 eV higher.", "Direct absorption that is under 1 per μm, but can still matter in a thick piece, begins at the least direct gap of 2.44 eV.", "Some polarisation reaches 1 per μm at 3.19 eV, and at 3.42 eV all of them do, a spread of 0.23 eV. By axis, it is first reached at 3.27 eV along a, 3.42 eV along b and 3.19 eV along c. In between, the strongest absorption falls back to 0.93 per μm, at 3.25 eV.", "Up to 9 eV, the mean ε₂, smoothed by 0.1 eV, has peaks of 9.7 at 5.1 eV and 8.3 at 6.6 eV.", "The mean index rises by 0.1053 from 656 to 486 nm, for an Abbe number of 13.9, which doesn't count, since the crystal absorbs at or near those wavelengths.", "Sunlight (AM1.5G) offers 6.9 mA/cm² above the band gap of 2.44 eV, of which a film 500 nm thick on a mirror, with no reflection at its front, absorbs 1.5. With only the radiative loss of a perfect absorber with that gap, a film's efficiency would be 2.9%. That is as uncertain as the absorption near the edge.", "The shift exceeds the gap that it corrects, so the strength of the absorption near the edge is uncertain. Where that absorption is strong, the index is uncertain too, even at long wavelengths. In a magnet one shift for all transitions is crude, and those within an ion's own shell, which colour many such crystals, are missing. If p, d or f levels of Te form a band edge, spin–orbit coupling mixes them, which can brighten a weak or forbidden transition, though not one that parity forbids, and can shrink the spread between polarisations. r²SCAN+rVV10 misplaces the f levels of Ce, so the transitions from or to them are unreliable.", "The remaining notes are on the crystal's structure and ground state.", "Beside the open 4f shell of trivalent Ce, the gap in r²SCAN+rVV10 usually opens at the 4f levels, and one of this size was typically a third of HSE06's in our tests."]}, "run_times": {"this_property": ["HSE06 single point with band energies (24 atoms, 4 k-points, bands at 3 k-points, spin-polarised): 17 min on 32 vCPUs (Intel Xeon).", "r²SCAN+rVV10 single point with independent-particle optics, 2 runs (24 atoms, 48 k-points, spin-polarised): 5.2 min (1 k-point for the optics, 90 empty bands) and 86 min (206 empty bands, k·p interpolation between the k-points) on 16 vCPUs (Intel Xeon).", "Together these used 34 vCPU-hours."]}}